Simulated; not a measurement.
{"formula": "RbAgIBr6", "space_group": "Imm2", "property": "refractive index and optical absorption", "method": {"name": "r²SCAN+rVV10 by independent particles, moved to HSE06's gap, without excitons, local fields, phonons or spin–orbit coupling", "program": "dft", "known_error": "We have no test on magnets, and in our tests on 54 other crystals with direct gaps over 1.2 eV, it missed the refractive index measured below the gap by 3% on average."}, "notes": ["Spin–orbit coupling, which is left out, may change the gap and this spectrum.", "The onsets share the error of HSE06's gap. We have no test on such magnets, and in our tests on 44 magnetic insulators of 3d metals HSE06 missed the measured gap by 0.7 eV on average.", "The remaining notes are on the crystal's structure and ground state.", "r²SCAN+rVV10 can choose the wrong magnetic order, or give one to a crystal that really has none."], "caution": "Some of these results are doubtful; see the notes after them.", "structure": {"cell": {"a": 4.392, "b": 12.311, "c": 11.52}, "sites": [["Rb", "2a", 0, 0, 0], ["Ag", "2b", 0, 0.5, 0.1855], ["I", "2b", 0, 0.5, 0.8392], ["Br", "4d", 0, 0.3483, 0.6776], ["Br", "4d", 0, 0.3509, 0.0212], ["Br", "4d", 0, 0.3529, 0.3388]], "relaxed_in": "r²SCAN+rVV10", "starting_structure": "a calculated one from the Alexandria database"}, "values": {"refractive_index_at_long_wavelengths": 2.39, "electronic_permittivity": 5.95, "refractive_index_at_589_nm": 2.6, "refractive_index_at_589_nm_by_polarisation": {"along a": 1.71, "along b": 2.86, "along c": 3.24}, "birefringence_at_long_wavelengths": 1.076, "birefringence_at_589_nm": 1.525, "abbe_number": null, "onset_of_direct_absorption_at_1_per_μm_eV": 1.28, "onset_above_band_gap_eV": 0.18, "onset_of_direct_absorption_at_10_per_μm_eV": 1.28, "direct_absorption_at_589_nm_per_μm": 5.6, "efficiency_of_an_ideal_solar_cell_0.5_μm_thick_by_direct_absorption_percent": 20.1}, "ground_state": {"method": "r²SCAN+rVV10", "program": "dft", "energy_above_hull_meV_per_atom": 78, "magnetic_order": "antiferromagnetic", "kind_of_order_is_decided_in_this_method": false}, "notes_on_the_results": {"notes": ["Every transition is moved up by 0.74 eV, which makes the least direct gap 1.28 eV, as in HSE06. The band gap in HSE06 is 1.10 eV, and without phonons nothing is absorbed between the two.", "The transition across r²SCAN+rVV10's least direct gap is weak: its Kane energy 2|p|²/m is 0.15 eV, as a mean over polarisations (0.00 along a, 0.00 along b and 0.45 along c). The first transition at that point whose mean Kane energy is 1 eV or more lies 2.07 eV higher. But absorption is strong just above that gap, so the transition across the least direct gap doesn't describe the edge.", "Up to 8 eV, the mean ε₂, smoothed by 0.1 eV, has 5 peaks, of which the lowest in energy and the most prominent are 4.4 at 1.3 eV, 2.1 at 2.3 eV, 9.5 at 3.4 eV and 2.7 at 5.3 eV.", "Light of 589 nm lies above the direct gap, so the index there is the real part of a complex one, which we haven't tested and which can change fast with the wavelength. The mean index rises by 0.0496 from 656 to 486 nm, for an Abbe number of 32.4, which doesn't count, since the crystal absorbs at or near those wavelengths.", "The mean indices, the absorption, its onsets and the efficiency are from n and k averaged over the three principal polarisations, whose permittivities are the eigenvalues of the complex tensor. The electronic permittivity is the mean of those eigenvalues in the static limit, and so needn't be the mean index squared. At 589 nm the three polarisations have indices of 1.71, 2.86 and 3.24, and coefficients 4πk/λ of 1.6, 2.9 and 12 per μm. Where the polarisations differ much, a real film or powder can be far from their mean, depending on its grains' size and orientation.", "Sunlight (AM1.5G) offers 44.2 mA/cm² above the band gap of 1.10 eV, of which a film 500 nm thick on a mirror, with no reflection at its front, absorbs 27.4 by direct transitions. With only the radiative loss of a perfect absorber with that gap, a film's efficiency would be 20.1%. That is as uncertain as the absorption near the edge.", "The shift exceeds the gap that it corrects, so the strength of the absorption near the edge is uncertain. Where that absorption is strong, the index is uncertain too, even at long wavelengths. In a magnet one shift for all transitions is crude, and those within an ion's own shell, which colour many such crystals, are missing. Local fields would lower the index and the absorption most for light polarised perpendicular to its layers. In our tests on four layered semiconductors, that index less the one within the layers was 0.2 to 0.6 too high, so a large birefringence may be half the real one, and a small one many times too small or of the wrong sign. If p, d or f levels of I form a band edge, spin–orbit coupling mixes them, which can brighten a weak or forbidden transition, though not one that parity forbids.", "The remaining notes are on the crystal's structure and ground state.", "The crystal's relaxation began in space group C2 with 9 atoms in the primitive cell, and ended within 0.03 Å of the higher symmetry of space group Imm2.", "In r²SCAN+rVV10, a gap as narrow as this crystal's is often half the real one, or less."]}, "run_times": {"this_property": ["HSE06 single point with band energies (18 atoms, 12 k-points, bands at 5 k-points, spin-polarised): 87 s on 32 vCPUs (Intel Xeon).", "r²SCAN+rVV10 single point with independent-particle optics (18 atoms, 144 k-points, 193 bands, k·p interpolation between the k-points, spin-polarised): 5.6 min on 16 vCPUs (Intel Xeon).", "r²SCAN+rVV10 single point with independent-particle optics (18 atoms, 144 k-points, 1 k-point for the optics, 30 empty bands, spin-polarised): 2.6 min on 16 vCPUs (Intel Xeon).", "Together these used 3.0 vCPU-hours."]}}